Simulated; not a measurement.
{"formula": "ZrNiRuGa", "space_group": "F-43m", "property": "plasma frequency and Fermi velocity", "method": {"name": "r²SCAN", "program": "The DFT code and BoltzTraP2 26.3.1", "known_error": "In our tests on 28 metals, its plasma frequencies missed the measured ones by 13% in the median and were mostly too high, most of all in the magnets Fe and FeSn, at 1.7 and 2.6 times the measured."}, "notes": ["BoltzTraP2 interpolated the bands from 120 irreducible k-points. The sums over the Fermi surface are at 300 K, without spin–orbit coupling. The plasma frequency is Drude's, unscreened. All electrons are taken to have one mean free path λ, which isn't calculated. Correlations that make electrons heavier are left out.", "These are the figures of the magnetic order that is given, and can change much with that order."], "caution": "The crystal's structure or ground state is in some doubt; see the notes after the results.", "structure": {"cell": {"a": 6.188}, "sites": [["Zr", "4a", 0, 0, 0], ["Ni", "4c", 0.25, 0.25, 0.25], ["Ru", "4d", 0.75, 0.75, 0.75], ["Ga", "4b", 0.5, 0.5, 0.5]], "relaxed_in": "r²SCAN", "starting_structure": "a calculated one from the Open Quantum Materials Database"}, "values": {"plasma_frequency_eV": 3.92, "rms_fermi_velocity_1e5_m_per_s": 3.84, "resistivity_times_mean_free_path_1e-16_ohm_m2": 13.3, "spin_polarisation_of_current_percent": 40}, "ground_state": {"method": "r²SCAN", "program": "dft", "energy_above_hull_meV_per_atom": 78, "magnetic_order": "ferromagnetic"}, "notes_on_the_results": {"notes": ["The mean plasma frequency is 3.28 eV for the majority spin and 2.15 eV for the minority spin, which add in squares. In these sums the two spins have 0.27 and 0.32 states per eV and atom, with root-mean-square velocities of 4.77 and 2.84 × 10⁵ m/s. With one relaxation time, the current's spin polarisation is 40%, in favour of the majority spin.", "The remaining notes are on the crystal's structure and ground state.", "DFT often gives a metal weak moments that the real one lacks, so this one's may not be real."]}, "run_times": {"this_property": ["r²SCAN single point with band energies, 2 runs (4 atoms, 16×16×16 k-mesh, spin-polarised): 24 s (bands at 56 k-points) and 33 s (bands at 120 k-points) on 4 vCPUs (AMD EPYC).", "r²SCAN single point with band energies (4 atoms, 16×16×16 k-mesh, bands at 320 k-points, spin-polarised): 15 s on 16 vCPUs (AMD EPYC).", "BoltzTraP2, band interpolation and Boltzmann transport, 2 runs (4 atoms, 8 bands): 8 s (56 irreducible k-points) and 8 s (120 irreducible k-points) on 4 vCPUs (AMD EPYC).", "Together these used 8.9 vCPU-minutes."]}}